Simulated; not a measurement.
{"material": "C2/m Ti₈Se₃(20-1) on Immm Nb₃B₄(001)", "family": "joints between two conductors", "design": {"substrate": "Nb3B4", "film": "Ti8Se3", "fit": 1}, "method": "One abrupt interface between two stoichiometric slabs in vacuum, at 0 K, with the film strained to the substrate. Indices are on the axes of each space group's standard setting. Each crystal was relaxed beforehand in r²SCAN+rVV10 in VASP. The learned potential PET-MAD ranked its faces and endings, and with D3 chose the arrangement, and but for magnetic metals and some other magnets set the film's thinning and inner displacements and each slab's far face, which DFT holds as they are. r²SCAN+rVV10 in our DFT code (PAW, 480 eV, dipole correction) relaxed up to 6 Å on each side of the interface, and the same atoms of each slab alone, for up to three pairs of endings. The values are those of the pair with the highest work of separation less the cost of its two cuts, which is the potential's less what the bare slabs gain in DFT.", "check_against_measurements": {"summary": "The works were compared with published values for 30 pairs. The 6 pairs of solid elements, whose values rest on estimated surface energies, were 0.27 J/m² off (root mean square), but the 24 of a metal on a carbide, nitride or boride, mostly measured as liquid drops and then raised by 28% (the median by which the solid metals' calculated surface energies exceed their liquids' measured surface tensions), were 1.3 J/m² too high on average, and their differences hardly beat predicting none (1.15 against 1.26 J/m²). The work functions of 41 faces, nearly all of elements, were 0.31 eV off, and 0.11 eV too low on average. Works between other compounds, and the distance, are unchecked. About a fifth of the library was added after this comparison: most of its magnets, ordered alloys and semimetals, every crystal of over 24 atoms, and those with Pr, Nd or a noble gas.", "properties": {"work of separation": {"bar": "missed, with an error in a change of 1.18 J/m², against a bar of 0.45 and 1.44 for predicting no change", "least_change_taken_as_resolved": "1.45 J/m²"}, "contact potential": {"bar": "missed, with an error in a change of 0.41 eV, against a bar of 0.30 and 0.82 for predicting no change", "least_change_taken_as_resolved": "0.45 eV"}}}, "warnings": ["Only those faces of Ti₈Se₃ that have small cells were tried, so it may have one of lower energy.", "Nothing tests how far the two crystals would react in time, or whether this interface could be grown. Other faces, endings or oxygen contents can give very different values."], "caution": "Some of these results are doubtful; see the notes after them.", "substrate": {"formula": "Nb3B4", "space_group": "Immm", "lattice_lengths_A": [3.141, 3.298, 14.069], "face": "(001)", "cells_in_the_ending": 1, "outer_planes_before_relaxing": "Nb, B at 0.7 Å, B at 1.7 Å, Nb at 2.6 Å", "on_the_relaxed_bare_face": "each element's outermost atom lies at a depth of 0.0 Å for Nb and 0.7 Å for B", "bare_work_function_eV": 4.08}, "film": {"formula": "Ti8Se3", "space_group": "C2/m", "lattice_lengths_A": [25.433, 3.429, 19.602], "face": "(20-1)", "cells_in_the_ending": 1, "outer_planes_before_relaxing": "Ti₂, Ti₂ at 0.6 Å, Ti at 0.9 Å, TiSe at 1.5 Å", "on_the_relaxed_bare_face": "each element's outermost atom lies at a depth of 0.0 Å for Ti and 1.0 Å for Se", "note": "The lattice lengths are the unstrained crystal's, and the bare levels the strained film's.", "bare_work_function_eV": 3.75}, "fit": "2 cells of Ti₈Se₃(20-1) on 11 of Nb₃B₄(001), with [010] along [2-10], in 114.0 Å² and 242 atoms; the film is strained by +3.7% and −4.3% in the plane and +0.5% along its normal", "values": {"work_of_separation_J_per_m2": 4.6, "shortest_distance_across_A": 2.33, "contact_potential_eV": -0.32}, "standard_errors": {}, "definitions": {"work_of_separation_J_per_m2": "The energy to part the interface into two relaxed slabs, with the film still strained.", "shortest_distance_across_A": "The shortest distance between an atom of the substrate and one of the film.", "contact_potential_eV": "The film's work function less the substrate's, on the bare faces that join."}, "search": ["the learned potential PET-MAD, with D3's dispersion, relaxed 30 placings of 3 pairs of endings, and has a work of separation of 4.81 J/m² for this one", "Nb₃B₄ ends, before relaxing and in one cell of its face, in Nb, B at 0.7 Å, B at 1.7 Å, Nb at 2.6 Å", "Ti₈Se₃ ends, before relaxing and in one cell of its face, in Ti₂, Ti₂ at 0.6 Å, Ti at 0.9 Å, TiSe at 1.5 Å"], "other_endings": ["in the same DFT with Ti₈Se₃ ending in Ti, Ti₂ at 0.4 Å, Ti at 0.7 Å, TiSe at 1.3 Å (the cut goes through a plane of Ti₂, and leaves it partly filled, with Ti), which ranks 0.14 J/m² behind: contact potential −0.28 eV and work of separation 4.53 J/m², with a bare work function of 3.80 eV for Ti₈Se₃ and Ti–B nearest across (its joined cell's furthest atom, of Ti, moved 1.14 Å)"], "bonding": "shortest distance across 2.33 Å (Ti–B, the film's atom first); contacts within 1.17 times their covalent radii and 0.7 Å of both atoms' shortest: Ti–B 8.8 per nm² at 2.33–2.82 Å, Ti–Nb 39.5 per nm² at 2.58–3.21 Å, Se–Nb 1.8 per nm² at 2.89–3.06 Å", "structure": {"cell_A": [[-6.282, 3.298, 0.0], [-9.423, -13.193, 0.0], [0.0, 0.0, 38.4]], "symbols": "Nb B B Nb B B Nb Nb B B Nb B B Nb Nb B B Nb B B Nb Nb B B Nb B B Nb Nb B B Nb B B Nb Nb B B Nb B B Nb Nb B B Nb B B Nb Nb B B Nb B B Nb Nb B B Nb B B Nb Nb B B Nb B B Nb Nb B B Nb B B Nb Nb B B Nb B B Nb Nb B B Nb B B Nb Nb B B Nb B B Nb Nb B B Nb B B Nb Nb B B Nb B B Nb Nb B B Nb B B Nb Nb B B Nb B B Nb Nb B B Nb B B Nb Nb B B Nb B B Nb Nb B B Nb B B Nb Nb B B Nb B B Nb Ti Ti Se Se Se Ti Se Ti Ti Ti Ti Ti Ti Se Ti Ti Se Ti Ti Ti Ti Ti Ti Se Ti Se Se Se Ti Ti Ti Ti Ti Ti Ti Se Ti Ti Se Ti Ti Ti Ti Ti Ti Ti Se Se Se Ti Se Ti Ti Ti Ti Ti Ti Se Ti Ti Se Ti Ti Ti Ti Ti Ti Se Ti Se Se Se Ti Ti Ti Ti Ti Ti Ti Se Ti Ti Se Ti Ti Ti Ti Ti", "substrate_atoms": 154, "positions_from_the_learned_potential_A": [[-12.57, -8.25, 6.62], [-11.0, -6.6, 7.33], [-12.57, -6.6, 8.27], [-11.0, -8.25, 9.17], [-9.43, -6.6, 10.07], [-11.0, -9.89, 11.02], [-9.42, -8.25, 11.76], [-10.99, -6.6, 13.58], [-12.56, -8.24, 14.32], [-10.99, -8.24, 15.27], [-12.56, -9.89, 16.16], [-10.98, -8.25, 17.07], [-9.42, -8.26, 18.02], [-11.02, -9.9, 18.8], [-6.28, -8.25, 6.62], [-11.0, -3.3, 7.33], [-6.28, -6.6, 8.27], [-11.0, -4.95, 9.17], [-9.43, -3.3, 10.07], [-11.0, -6.6, 11.02], [-9.42, -4.95, 11.76], [-10.99, -3.3, 13.58], [-6.28, -8.24, 14.32], [-10.99, -4.94, 15.27], [-12.56, -6.59, 16.17], [-10.99, -4.93, 17.08], [-9.41, -4.92, 18.03], [-10.95, -6.57, 18.78], [-9.42, -8.25, 6.62], [-7.85, -6.6, 7.33], [-9.43, -6.6, 8.27], [-7.86, -8.25, 9.17], [-6.28, -6.6, 10.07], [-7.85, -9.89, 11.02], [-6.28, -8.25, 11.76], [-7.85, -6.6, 13.58], [-9.42, -8.24, 14.32], [-7.85, -8.24, 15.27], [-9.43, -9.9, 16.18], [-7.84, -8.25, 17.06], [-6.26, -8.24, 18.01], [-7.86, -9.88, 18.76], [-9.42, -4.95, 6.62], [-7.85, -3.3, 7.33], [-9.43, -3.3, 8.27], [-7.86, -4.95, 9.17], [-6.28, -3.3, 10.07], [-7.85, -6.6, 11.02], [-6.28, -4.95, 11.76], [-7.85, -3.3, 13.58], [-9.42, -4.94, 14.33], [-7.85, -4.94, 15.28], [-9.41, -6.59, 16.17], [-7.85, -4.92, 17.1], [-6.28, -4.96, 18.04], [-7.85, -6.62, 18.72], [-9.42, -1.65, 6.62], [-7.85, -0.0, 7.33], [-3.14, -3.3, 8.27], [-7.86, -1.65, 9.17], [-6.28, -0.0, 10.07], [-7.85, -3.3, 11.02], [-6.28, -1.65, 11.76], [-7.85, -0.0, 13.58], [-9.42, -1.66, 14.33], [-7.85, -1.66, 15.28], [-9.42, -3.3, 16.19], [-7.86, -1.68, 17.1], [-6.29, -1.67, 18.02], [-7.81, -3.3, 18.9], [-6.28, -4.95, 6.62], [-4.71, -3.3, 7.33], [-6.28, -3.3, 8.27], [-4.71, -4.95, 9.17], [-3.14, -3.3, 10.07], [-4.71, -6.6, 11.02], [-9.42, -1.65, 11.76], [-4.71, -3.3, 13.58], [-6.28, -4.95, 14.33], [-4.71, -4.95, 15.28], [-6.27, -6.59, 16.17], [-4.71, -4.96, 17.11], [-9.42, -1.67, 18.06], [-10.99, -3.3, 18.83], [-6.28, -1.65, 6.62], [-4.71, -0.0, 7.33], [-6.28, -0.0, 8.27], [-4.71, -1.65, 9.17], [-3.14, -0.0, 10.07], [-4.71, -3.3, 11.02], [-3.14, -1.65, 11.76], [-4.71, -0.0, 13.58], [-6.28, -1.66, 14.32], [-4.72, -1.66, 15.26], [-6.29, -3.31, 16.18], [-4.72, -1.68, 17.05], [-3.15, -1.67, 17.98], [-4.72, -3.3, 18.82], [-6.28, 1.65, 6.62], [-14.14, -9.9, 7.33], [-0.0, -0.0, 8.27], [-4.71, 1.65, 9.17], [-12.57, -9.9, 10.07], [-4.71, 0.0, 11.02], [-3.14, 1.65, 11.76], [-14.13, -9.89, 13.58], [-6.29, 1.65, 14.31], [-4.72, 1.66, 15.26], [-6.29, -0.01, 16.16], [-4.72, 1.67, 17.04], [-12.58, -11.53, 17.99], [-4.73, -0.0, 18.65], [-3.14, -1.65, 6.62], [-1.57, -0.0, 7.33], [-3.14, -0.0, 8.27], [-1.57, -1.65, 9.17], [-0.0, -0.0, 10.07], [-7.85, 0.0, 11.02], [-6.28, 1.65, 11.76], [-1.57, -0.0, 13.58], [-3.14, -1.66, 14.31], [-1.58, -1.65, 15.26], [-3.14, -3.32, 16.18], [-1.58, -1.65, 17.04], [-6.29, 1.67, 17.98], [-7.84, 0.01, 18.72], [-3.14, 1.65, 6.62], [-11.0, -9.9, 7.33], [-12.57, -9.9, 8.27], [-11.0, -11.54, 9.17], [-9.43, -9.9, 10.07], [-1.57, 0.0, 11.02], [-9.42, -11.54, 11.76], [-10.99, -9.89, 13.58], [-12.57, -11.54, 14.31], [-11.0, -11.54, 15.27], [-3.15, 0.0, 16.14], [-11.0, -11.54, 17.07], [-9.44, -11.54, 18.04], [-1.61, -0.01, 18.72], [-9.42, -11.54, 6.62], [-7.85, -9.9, 7.33], [-9.43, -9.9, 8.27], [-14.14, -8.25, 9.17], [-12.57, -6.6, 10.07], [-14.14, -9.89, 11.02], [-12.56, -8.25, 11.76], [-7.85, -9.89, 13.58], [-9.42, -11.54, 14.31], [-14.14, -8.24, 15.27], [-9.43, -13.18, 16.16], [-14.14, -8.23, 17.07], [-12.55, -8.23, 17.98], [-14.14, -9.89, 18.77], [-6.92, -5.49, 31.49], [-8.53, -8.51, 31.47], [-4.53, -4.76, 31.78], [-1.85, -0.15, 31.55], [-6.18, -7.87, 31.07], [-4.22, -0.81, 30.86], [-9.72, -10.52, 30.71], [-3.62, -3.32, 29.86], [-15.32, -9.66, 30.17], [-7.45, -10.07, 29.38], [-5.16, -6.06, 29.37], [-7.83, -7.18, 29.12], [-2.14, -0.67, 28.95], [-5.85, -3.68, 28.61], [-4.61, -1.47, 28.05], [-10.06, -11.13, 28.12], [-8.81, -8.92, 27.45], [-3.11, 1.25, 27.3], [-6.86, -5.46, 27.08], [-6.37, -8.16, 26.81], [-4.13, -4.25, 26.74], [-2.53, -1.37, 26.11], [-7.9, -10.93, 26.08], [-4.96, -2.1, 25.5], [-10.44, -11.83, 25.39], [-5.32, -6.3, 25.22], [-3.43, 0.61, 24.82], [-6.98, -9.04, 24.51], [-6.09, -4.13, 24.32], [-7.75, -6.78, 23.31], [-3.45, -3.13, 23.6], [-9.32, -9.59, 23.5], [-8.9, -12.25, 23.29], [-1.91, -0.51, 22.85], [-4.83, -6.26, 22.39], [-4.42, -1.12, 22.37], [-6.16, -8.28, 20.75], [-5.31, -3.47, 21.67], [-7.82, -10.24, 21.65], [-6.62, -5.44, 20.63], [-9.65, -11.63, 20.61], [-3.36, 1.08, 20.67], [-3.13, -1.84, 20.42], [-9.12, -8.22, 20.51], [-10.06, -3.84, 31.49], [-11.68, -6.86, 31.47], [-7.67, -3.11, 31.78], [-4.99, 1.5, 31.55], [-9.32, -6.22, 31.07], [-7.36, 0.84, 30.86], [-12.86, -8.87, 30.71], [-6.76, -1.67, 29.86], [-12.17, -11.31, 30.17], [-10.59, -8.42, 29.38], [-8.3, -4.41, 29.37], [-10.98, -5.54, 29.12], [-5.28, 0.98, 28.95], [-9.0, -2.03, 28.61], [-7.75, 0.18, 28.05], [-13.2, -9.48, 28.12], [-11.95, -7.27, 27.45], [-6.25, 2.9, 27.3], [-10.0, -3.81, 27.08], [-9.51, -6.51, 26.81], [-7.27, -2.6, 26.74], [-5.67, 0.28, 26.11], [-11.04, -9.28, 26.08], [-8.11, -0.46, 25.5], [-13.57, -10.14, 25.27], [-8.42, -4.68, 25.18], [-6.6, 2.29, 24.8], [-10.11, -7.47, 24.52], [-9.27, -2.44, 24.43], [-10.78, -5.09, 24.0], [-6.7, -1.55, 23.57], [-12.46, -7.99, 23.49], [-11.75, -11.01, 23.26], [-5.25, 1.14, 23.02], [-8.12, -3.84, 22.47], [-7.65, 0.33, 22.06], [-10.4, -6.79, 22.02], [-9.26, -1.61, 20.83], [-11.04, -9.46, 21.56], [-9.51, -4.82, 20.55], [-13.66, -9.93, 21.63], [-6.32, 1.87, 20.49], [-6.19, -1.28, 20.52], [-12.45, -8.02, 20.3]], "relaxed_positions_A": [[-12.57, -8.25, 6.62], [-11.0, -6.6, 7.33], [-12.57, -6.6, 8.27], [-11.0, -8.25, 9.17], [-9.43, -6.6, 10.07], [-11.0, -9.89, 11.02], [-9.42, -8.25, 11.76], [-10.99, -6.6, 13.58], [-12.56, -8.24, 14.32], [-10.99, -8.25, 15.28], [-12.56, -9.89, 16.17], [-10.98, -8.25, 17.09], [-9.42, -8.26, 18.03], [-10.99, -9.9, 18.79], [-6.28, -8.25, 6.62], [-11.0, -3.3, 7.33], [-6.28, -6.6, 8.27], [-11.0, -4.95, 9.17], [-9.43, -3.3, 10.07], [-11.0, -6.6, 11.02], [-9.42, -4.95, 11.76], [-10.99, -3.3, 13.58], [-6.28, -8.24, 14.32], [-10.99, -4.94, 15.29], [-12.56, -6.59, 16.17], [-10.99, -4.92, 17.11], [-9.42, -4.92, 18.06], [-10.96, -6.58, 18.79], [-9.42, -8.25, 6.62], [-7.85, -6.6, 7.33], [-9.43, -6.6, 8.27], [-7.86, -8.25, 9.17], [-6.28, -6.6, 10.07], [-7.85, -9.89, 11.02], [-6.28, -8.25, 11.76], [-7.85, -6.6, 13.58], [-9.42, -8.24, 14.32], [-7.85, -8.24, 15.28], [-9.42, -9.89, 16.17], [-7.84, -8.25, 17.08], [-6.27, -8.25, 18.04], [-7.84, -9.89, 18.75], [-9.42, -4.95, 6.62], [-7.85, -3.3, 7.33], [-9.43, -3.3, 8.27], [-7.86, -4.95, 9.17], [-6.28, -3.3, 10.07], [-7.85, -6.6, 11.02], [-6.28, -4.95, 11.76], [-7.85, -3.3, 13.58], [-9.42, -4.94, 14.33], [-7.85, -4.94, 15.3], [-9.42, -6.59, 16.18], [-7.85, -4.92, 17.13], [-6.29, -4.95, 18.07], [-7.86, -6.62, 18.75], [-9.42, -1.65, 6.62], [-7.85, -0.0, 7.33], [-3.14, -3.3, 8.27], [-7.86, -1.65, 9.17], [-6.28, -0.0, 10.07], [-7.85, -3.3, 11.02], [-6.28, -1.65, 11.76], [-7.85, 0.0, 13.58], [-9.42, -1.65, 14.33], [-7.86, -1.66, 15.3], [-9.42, -3.29, 16.2], [-7.86, -1.68, 17.13], [-6.29, -1.67, 18.07], [-7.83, -3.29, 18.92], [-6.28, -4.95, 6.62], [-4.71, -3.3, 7.33], [-6.28, -3.3, 8.27], [-4.71, -4.95, 9.17], [-3.14, -3.3, 10.07], [-4.71, -6.6, 11.02], [-9.42, -1.65, 11.76], [-4.71, -3.3, 13.58], [-6.28, -4.94, 14.34], [-4.71, -4.95, 15.3], [-6.27, -6.59, 16.19], [-4.71, -4.96, 17.14], [-9.43, -1.66, 18.07], [-11.01, -3.29, 18.87], [-6.28, -1.65, 6.62], [-4.71, -0.0, 7.33], [-6.28, -0.0, 8.27], [-4.71, -1.65, 9.17], [-3.14, -0.0, 10.07], [-4.71, -3.3, 11.02], [-3.14, -1.65, 11.76], [-4.71, 0.0, 13.58], [-6.29, -1.66, 14.33], [-4.72, -1.66, 15.29], [-6.29, -3.31, 16.2], [-4.72, -1.68, 17.1], [-3.16, -1.66, 18.02], [-4.72, -3.3, 18.86], [-6.28, 1.65, 6.62], [-14.14, -9.9, 7.33], [-0.0, -0.0, 8.27], [-4.71, 1.65, 9.17], [-12.57, -9.9, 10.07], [-4.71, 0.0, 11.02], [-3.14, 1.65, 11.76], [-14.13, -9.89, 13.58], [-6.28, 1.65, 14.32], [-4.72, 1.65, 15.27], [-6.29, -0.0, 16.17], [-4.72, 1.66, 17.07], [-12.57, -11.53, 18.03], [-4.72, 0.01, 18.72], [-3.14, -1.65, 6.62], [-1.57, -0.0, 7.33], [-3.14, -0.0, 8.27], [-1.57, -1.65, 9.17], [-0.0, -0.0, 10.07], [-7.85, 0.0, 11.02], [-6.28, 1.65, 11.76], [-1.57, 0.0, 13.58], [-3.15, -1.66, 14.32], [-1.58, -1.65, 15.28], [-3.15, -3.32, 16.19], [-1.58, -1.65, 17.07], [-6.29, 1.66, 18.01], [-7.85, 0.01, 18.75], [-3.14, 1.65, 6.62], [-11.0, -9.9, 7.33], [-12.57, -9.9, 8.27], [-11.0, -11.54, 9.17], [-9.43, -9.9, 10.07], [-1.57, 0.0, 11.02], [-9.42, -11.54, 11.76], [-10.99, -9.89, 13.58], [-12.57, -11.54, 14.31], [-11.0, -11.54, 15.28], [-3.15, -0.0, 16.16], [-11.0, -11.54, 17.09], [-9.43, -11.55, 18.03], [-1.6, -0.01, 18.75], [-9.42, -11.54, 6.62], [-7.85, -9.9, 7.33], [-9.43, -9.9, 8.27], [-14.14, -8.25, 9.17], [-12.57, -6.6, 10.07], [-14.14, -9.89, 11.02], [-12.56, -8.25, 11.76], [-7.85, -9.89, 13.58], [-9.42, -11.54, 14.31], [-14.14, -8.24, 15.28], [-9.43, -13.19, 16.16], [-14.14, -8.24, 17.08], [-12.55, -8.25, 18.0], [-14.13, -9.88, 18.77], [-6.95, -5.51, 31.64], [-8.56, -8.53, 31.61], [-4.56, -4.78, 31.92], [-1.88, -0.17, 31.7], [-6.21, -7.88, 31.22], [-4.25, -0.83, 31.01], [-9.74, -10.54, 30.86], [-3.64, -3.34, 30.01], [-15.34, -9.68, 30.31], [-7.48, -10.09, 29.52], [-5.18, -6.07, 29.52], [-7.86, -7.2, 29.27], [-2.16, -0.69, 29.1], [-5.88, -3.7, 28.76], [-4.63, -1.49, 28.2], [-10.08, -11.15, 28.27], [-8.84, -8.94, 27.6], [-3.13, 1.23, 27.45], [-6.89, -5.48, 27.23], [-6.4, -8.18, 26.96], [-4.16, -4.27, 26.89], [-2.56, -1.38, 26.26], [-7.93, -10.95, 26.22], [-4.99, -2.12, 25.65], [-10.45, -11.82, 25.53], [-5.34, -6.28, 25.34], [-3.47, 0.6, 24.95], [-6.97, -9.12, 24.67], [-6.14, -4.1, 24.44], [-7.67, -6.76, 23.91], [-3.46, -3.18, 23.71], [-9.32, -9.54, 23.56], [-8.93, -12.26, 23.41], [-1.97, -0.47, 22.94], [-4.87, -6.27, 22.53], [-4.44, -1.2, 22.5], [-6.16, -8.35, 20.85], [-5.28, -3.53, 21.78], [-7.8, -10.34, 21.78], [-6.68, -5.49, 20.74], [-9.65, -11.63, 20.64], [-3.28, 1.34, 20.68], [-3.15, -1.81, 20.48], [-9.1, -8.3, 20.54], [-10.09, -3.86, 31.64], [-11.7, -6.88, 31.61], [-7.7, -3.13, 31.92], [-5.02, 1.48, 31.7], [-9.35, -6.24, 31.22], [-7.39, 0.82, 31.01], [-12.89, -8.89, 30.86], [-6.78, -1.69, 30.01], [-12.2, -11.32, 30.31], [-10.62, -8.44, 29.52], [-8.33, -4.42, 29.52], [-11.0, -5.55, 29.27], [-5.31, 0.96, 29.1], [-9.02, -2.05, 28.76], [-7.78, 0.16, 28.2], [-13.22, -9.5, 28.27], [-11.98, -7.29, 27.6], [-6.27, 2.88, 27.45], [-10.03, -3.83, 27.23], [-9.54, -6.53, 26.96], [-7.3, -2.62, 26.89], [-5.7, 0.26, 26.26], [-11.07, -9.3, 26.22], [-8.13, -0.47, 25.65], [-13.57, -10.14, 25.41], [-8.46, -4.66, 25.33], [-6.62, 2.26, 24.9], [-10.12, -7.48, 24.67], [-9.29, -2.44, 24.5], [-10.81, -5.11, 24.16], [-6.73, -1.56, 23.69], [-12.39, -8.03, 23.59], [-11.8, -10.99, 23.36], [-5.19, 1.15, 23.08], [-8.16, -3.91, 22.58], [-7.64, 0.35, 22.18], [-10.29, -6.81, 22.14], [-9.27, -1.63, 20.93], [-11.04, -9.47, 21.65], [-9.56, -4.8, 20.59], [-13.75, -9.82, 21.78], [-6.32, 1.88, 20.55], [-6.24, -1.31, 20.58], [-12.45, -8.05, 20.32]], "largest_force_eV_per_A": 0.074}, "notes_on_the_results": {"warnings": ["The joined cell has rearranged, moving an atom of Ti in Ti₈Se₃ by 1.4 Å, and another search could end elsewhere."]}, "run_times": ["structure search with the learned potential PET-MAD and D3 (242 atoms): 716 s on 16 vCPUs (AMD EPYC).", "r²SCAN+rVV10 relaxation of a slab in our DFT code, 5 runs (88 to 242 atoms): 144 to 1,598 s each on 16 vCPUs (AMD EPYC, Intel Xeon).", "r²SCAN+rVV10 single point of a slab in our DFT code, 2 runs (242 atoms): 337 to 418 s each on 60 vCPUs (Intel Xeon).", "r²SCAN+rVV10 single point of a slab in our DFT code, 3 runs (88 to 154 atoms): 70 to 134 s each on 16 vCPUs (AMD EPYC)."]}